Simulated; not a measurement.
{"formula": "KCdCrCl6", "space_group": "P-31c", "property": "magnetic ground state among collinear orders", "method": {"name": "r²SCAN+U+rVV10 (U = 1 eV on Cr)", "program": "dft", "known_error": "On oxides and halides with a U in our tests, it told rightly whether a magnet has a net moment or is an antiferromagnet in 158 of 184, missed measured ordered moments by 0.3 μB on average, and gave an order to 10 of 11 that really have none. Its competing phases and elements may have used any of our builds. Put on one zero, their energies agreed within 0.13 meV per atom in nine of ten, but about one magnetic run in fifty ended in another state."}, "notes": ["The moments are spins alone, and a site's is that within a sphere whose radius is about 0.4 of its atom's shortest bond.", "In our tests on five chlorides and bromides, the gap in r²SCAN with a U was up to 1.5 eV too narrow.", "The nearest spins form triangles, whose three spins can't all be opposed. So a non-collinear order, which this search leaves out, may be lower."], "caution": "Some of these results are doubtful; see the notes after them.", "values": {"magnetic_order": "antiferromagnetic", "kind_of_order_is_decided_in_this_method": true, "net_moment_μB_per_formula_unit": 0.0, "site_moments_μB": {"Cr": [2.75, -2.75]}, "list_of_orders": [{"order": "the ground state's order (spins opposed in 2/3 of the Cr–Cr pairs at 6.51 Å and 1/3 at 7.60 Å)", "energy_meV_per_magnetic_atom": -0.5}, {"order": "spins opposed in 2/3 of the Cr–Cr pairs at 6.51 Å and half at 7.60 Å", "energy_meV_per_magnetic_atom": -0.5}, {"order": "spins opposed in 2/3 of the Cr–Cr pairs at 6.51 Å and 2/3 at 7.60 Å", "energy_meV_per_magnetic_atom": -0.5}, {"order": "parallel spins", "energy_meV_per_magnetic_atom": 0}]}, "structure": {"cell": {"a": 6.506, "c": 13.22}, "sites": [["K", "2b", 0, 0, 0], ["Cd", "2c", "1/3", "2/3", 0.25], ["Cr", "2d", "2/3", "1/3", 0.25], ["Cl", "12i", 0.0302, 0.3823, 0.645]], "relaxed_in": "r²SCAN+U+rVV10 (U = 1 eV on Cr)", "starting_structure": "a calculated one from the Alexandria database"}, "ground_state": {"method": "r²SCAN+U+rVV10", "program": "dft", "energy_above_hull_meV_per_atom": 26}, "notes_on_the_results": {"notes": ["By their coarse meshes of k-points, the list's energies can be several meV off.", "The lowest orders that were compared lie within 1 meV per magnetic atom of each other, so in this method the crystal would order only below about 10 K, if at all, unless other pairs of spins couple more strongly.", "Spins are opposed in 2/3 of the Cr–Cr pairs at 6.51 Å and in 1/3 at 7.60 Å. The spins form (100) layers 1.9 to 3.8 Å apart, two up and two down. With its spins parallel, the net moment is 3.00 μB per formula unit, which counts the spin outside the spheres too.", "This is the lowest state found from seven collinear starts. The list's distances and energies, per Cr, are from rougher runs with fewer k-points, on the structure relaxed from parallel spins. With the full k-points, and relaxed only where that promised a gain, this state lies 0.5 meV per Cr below parallel spins. Relaxing this order promised next to no gain, so its structure is the one to which the parallel start relaxed. The list leaves out further states, from 0.0 up."]}}